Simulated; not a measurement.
{"formula": "MgRh2Ir", "space_group": "Cmmm", "property": "electric field gradients and quadrupole couplings", "method": {"name": "r²SCAN", "program": "dft", "known_error": "These runs use's own PAW data, which differ from the ground state's."}, "notes": ["The gradients are for atoms at rest. Vzz is the tensor's principal value of largest size. A coupling is the size of eQVzz/h, for the isotope's tabulated quadrupole moment Q (Stone, IAEA, INDC(NDS)-0833, 2021).", "Spin–orbit coupling is left out, which can move the gradients at and beside Ir. In our tests it moved some heavy elements' by next to nothing, and Bi's in Bi₂Se₃ by over half."], "caution": "Some of these results are doubtful; see the notes after them.", "structure": {"cell": {"a": 5.472, "b": 7.574, "c": 2.743}, "sites": [["Mg", "2a", 0, 0, 0], ["Rh", "4f", 0.25, 0.25, 0.5], ["Ir", "2b", 0.5, 0, 0]], "relaxed_in": "r²SCAN", "starting_structure": "a calculated one from the Alexandria database"}, "values": {"sites": {"Mg": {"Vzz_1e21_V_per_m2": 1.32, "asymmetry": 0.39, "isotope": "25Mg", "quadrupole_coupling_size_MHz": 6.38, "highest_NQR_line_MHz": 1.86}, "Rh": {"Vzz_1e21_V_per_m2": 2.28, "asymmetry": 0.67}, "Ir": {"Vzz_1e21_V_per_m2": 5.37, "asymmetry": 0.71, "Vzz_axis": "along c (towards a neighbouring Ir)", "isotope": "191Ir", "quadrupole_coupling_size_MHz": 106, "highest_NQR_line_MHz": 57.2}}}, "ground_state": {"method": "r²SCAN", "program": "dft", "energy_above_hull_meV_per_atom": 17, "magnetic_order": "none"}, "notes_on_the_results": {"notes": ["By Löwdin's projections in the DFT code, Ir's d orbitals hold 7.96 electrons, and dxy + dx²−y² − (dxz + dyz)/2 − dz² is +0.25, with z along the axis of Vzz. These counts move charge from anions to cations, so they compare only between sites with like neighbours, and to about 0.03 electron. A positive imbalance makes Vzz more positive, but uneven p orbitals, which aren't counted, often outweigh it.", "The gradient at Ir is less sure than the known error says.", "At Mg and Rh, a coarser mesh of k-points may change the gradient by up to a quarter, or by 0.04 × 10²¹ V/m² where it is small.", "The remaining notes are on the crystal's structure and ground state.", "Learned potentials relaxed some other structures of this formula and put them higher, and DFT didn't calculate them, so one may still be lower."]}, "run_times": {"this_property": ["r²SCAN single point with electric field gradients (4 atoms, 18,522 k-points): 2.2 min on 4 vCPUs (Intel Xeon).", "r²SCAN single point with electric field gradients on a coarser k-mesh as a check (4 atoms, 6,750 k-points): 34 s on 4 vCPUs (Intel Xeon).", "r²SCAN single point (4 atoms, 3,456 k-points): 35 s on 4 vCPUs (AMD EPYC).", "Together these used 13 vCPU-minutes."]}}